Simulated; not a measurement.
{"formula": "BaMgS2", "space_group": "Pmmn", "property": "quasiparticle band gap", "method": {"name": "G₀W₀ from r²SCAN, without phonons or spin–orbit coupling, but for the values that name the coupling", "program": "dft", "known_error": "In our tests on 44 semiconductors without heavy atoms, none an oxide, G₀W₀ from r²SCAN missed the measured band gap by 0.15 eV on average, and was more often too wide."}, "notes": ["For the gap with spin–orbit coupling, each band edge is moved as the coupling moves it in r²SCAN.", "Excitons absorb light below this gap: by some tens of meV in a covalent semiconductor, by up to several tenths of an eV in an oxide, and by 1 to 4 eV where molecular ions or separate groups, such as NO₂⁻ or VO₄³⁻, hold them.", "The DFT code gives the quasiparticle levels, and our own scripts extrapolate them in plane waves and k-points and interpolate them onto a denser mesh of k-points."], "values": {"band_gap_eV": 3.98, "gap_type": "direct", "valence_top_at": "Γ", "conduction_bottom_at": "Γ", "least_direct_gap_eV": 3.98, "numerical_error_eV": 0.06, "quasiparticle_weight_at_valence_top": 0.78, "quasiparticle_weight_at_conduction_bottom": 0.83, "gap_between_the_same_states_in_r²SCAN_eV": 2.68, "gap_between_the_same_states_with_bare_exchange_eV": 9.2, "band_gap_with_spin_orbit_eV": 3.97, "least_direct_gap_with_spin_orbit_eV": 3.97}, "structure": {"origin_choice": 2, "cell": {"a": 4.22, "b": 5.037, "c": 9.474}, "sites": [["Ba", "2a", 0.25, 0.25, 0.1738], ["Mg", "2a", 0.25, 0.25, 0.5869], ["S", "2a", 0.25, 0.25, 0.8474], ["S", "2b", 0.25, 0.75, 0.5609]], "relaxed_in": "r²SCAN+rVV10", "starting_structure": "a calculated one from the Open Quantum Materials Database"}, "ground_state": {"method": "r²SCAN+rVV10", "program": "dft", "energy_above_hull_meV_per_atom": 18, "band_gap_eV": 2.63, "magnetic_order": "none"}, "notes_on_the_results": {"notes": ["G₀W₀ starts from r²SCAN without rVV10, whose gap on this structure is 2.68 eV.", "On 64 k-points, with the screening and the empty bands cut off at 100 eV, G₀W₀'s gap is an unconverged 3.70 eV. Extrapolating the mesh, from 32 and 64 points, changes that by +0.01 eV. Extrapolating the basis, by runs with harder PAW files and cutoffs of up to 260 eV on a coarser mesh, and by a remainder that is fitted to higher cutoffs in small cells, changes it by +0.27 eV. The numerical error is about ±0.06 eV, mostly from the basis.", "Spin–orbit coupling changes r²SCAN's gap by under 0.02 eV."]}, "run_times": {"this_property": ["G₀W₀@r²SCAN quasiparticle energies with their ground state, 4 runs (8 atoms): from 10 s (4 k-points, 489 bands, 100 eV screening cutoff) to 77 s (32 k-points, 489 bands, 100 eV screening cutoff) on 4 vCPUs (Intel Xeon), summing to 3.0 min.", "G₀W₀@r²SCAN quasiparticle energies with their ground state, 2 runs (8 atoms): 26 s (4 k-points, 1,949 bands, 260 eV screening cutoff) and 54 s (64 k-points, 489 bands, 100 eV screening cutoff) on 16 vCPUs.", "r²SCAN+rVV10 single point with band energies (8 atoms, 48 k-points, bands at 17 k-points): 13 s on 4 vCPUs (Intel Xeon).", "r²SCAN single point, 2 runs (8 atoms): 5 s (48 k-points) and 9 s (210 k-points) on 4 vCPUs (AMD EPYC).", "r²SCAN single point with band energies, 2 runs (8 atoms, 48 k-points): 6 s (bands at 4 k-points) and 9 s (bands at 86 k-points) on 4 vCPUs (AMD EPYC).", "r²SCAN+SOC single point with band energies (8 atoms, 48 k-points, with a search for the band edges over many further k-points): 15 s on 16 vCPUs (Intel Xeon).", "Together these used 40 vCPU-minutes."]}}